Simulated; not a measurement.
{"subject": "A step of wet etching: the Si–Ge bond of SiH(GeH₃)(OH)–GeH₃, attacked in water by HO₂⁻, as an oxidant, with 3 further water molecules", "context": "The cluster is a free molecule that stands for one site of SiGe, with no lattice to hold it. The etchant is met in the SC-1 clean. Clusters and etchants are crossed systematically, so this needn't be a workable etch, and one step's rate isn't a film's etch rate.", "cluster_smiles": "O[SiH:1]([GeH3])[GeH3:2]", "etchant_smiles": "[O-:3][OH:4]", "numbered_atoms": "1 is the centre, 2 leaves it, and 3 or an atom like it attacks, and parts from 4. Protons on N, O, S and halogens are free to move, so the names are of the starting forms.", "total_charge": -1, "method": {"search": "A learned potential (OrbMol-v2), with a correction for the solvent that we fitted to DFT, searched at random for the complexes, intermediates and saddles, with protons passing directly or by way of the other molecules. It kept only paths on which the named etchant breaks the named bond, though a water may bind the centre too, and which leave the cluster's other bonds whole. So an attack by another of the molecules, on another bond or on a capping group may be faster. Most of that search ran on a quicker network that we taught to copy the potential, which then refined the lowest. All structures are closed shells, so no path by way of radicals, or of the solid's own electrons and holes, was searched.", "structures_and_vibrations": "B3LYP-D4 in PySCF, in a C-PCM continuum of water with SMD's radii (but at least 2 Å for metals), then converged the lowest candidates, followed each saddle downhill to both its ends by relaxations in short steps, and gave the vibrations, by differences of its forces. Its basis is def2-SVP on H to F, and def2-TZVP on heavier atoms without the main groups' f functions, with diffuse functions on N, chalcogens and halogens. Every structure, vibration and energy here is from DFT or beyond. ", "energies": "Final energies are single points by PySCF, in the def2-TZVPD basis with density fitting, in SMD's continuum of water at 25 °C, with SMD18's radii for Br and I and at least 2 Å for each metal. Elements past Kr have def2's scalar-relativistic core potentials, and there is no other relativity, no spin–orbit coupling and no counterpoise correction. The second continuum is C-PCM, with 1.2 times the van der Waals radii (1.32 Å for H, and at least 2.4 Å for metals) and no surface tensions. The values in a vacuum are on the same structures. There most ions with two or more negative charges don't bind their last electrons, which only the basis holds in. CCSD(T) is a composite estimate of its basis limit in a vacuum, with ωB97M-V's solvation energy added: Hartree–Fock in quadruple zeta, MP2's correlation extrapolated from triple and quadruple zeta (both by PySCF), and Psi4's DLPNO-CCSD(T) less its local MP2 in triple zeta, with its normal cut-offs, but for a tight one on pairs and looser ones on triples. The bases are jun-cc-pV(n+d)Z for H, B to F and Al to Cl, cc-pwCVnZ for the d block, and aug-cc-pwCVnZ less its highest diffuse shell for the heavier p block, with core potentials from Cu on. The d block's outer cores and the heavier p block's d shells are correlated, and other cores are frozen. On 14 small reactions of ours, the local approximation was 0.014 eV (0.6% of their mean size) from canonical CCSD(T) on average, and at most 0.04 eV (3%), and bound every complex a little too weakly.", "charges_and_bond_orders": "Charges, Wiberg's bond orders (both in intrinsic atomic orbitals) and frontier levels are ωB97M-V's in SMD. Atoms are numbered by their lines in that point's own structure, and angles are in degrees.", "free_energies": "A free energy adds to each method's energy the zero-point and thermal terms of a rigid rotor and harmonic oscillator, with Grimme's free-rotor entropy for soft modes, at 1 mol/L. Each state is the lowest arrangement that was found for it, with no symmetry number or entropy of conformers, so values are for one bond. Changes of conformer and of hydrogen bonds, the moves of protons away from an intermediate's centre or within the reactants' and products' complexes, and a metal's uptake of water are all taken to be fast.", "barriers_and_rates": "The barrier is the largest rise in free energy along the path, from the separate reactants, their complex, or any intermediate that is reached before that rise's top. B3LYP-D4, with estimated thermal terms, judges which minima off the path are so reached. But where such a minimum seemed deep enough to raise the barrier, and its way in lay within about 30 kJ/mol of that top, ωB97M-V at 25 °C settles it for all methods. Every method's barrier is along the path that is lowest by ωB97M-V, which needn't be its own lowest. Rates are Eyring's, with no tunnelling or recrossing. The continuum is that of pure water at 25 °C at every temperature, which is a rough stand-in for a hot or concentrated bath, and its own entropy is counted in the energy. Bringing molecules together costs a gas's entropy here, so a barrier from the separate reactants probably grows too fast with temperature, by roughly 15 kJ/mol in 100 K, and these rates give no reliable activation energy."}, "known_errors": "These calculations missed their check against measurements, in every method. On 31 measured rates of molecules in water, ωB97M-V's barriers are 13 kJ/mol (17%) off on average, which is over a hundredfold in rate. It orders 49 of 53 clearly different pairs of molecules' rates rightly, but its differences are about as far off as the measured ones are large. Against 19 etch rates of Si, Ge and their compounds, each taken as one site's barrier, it's 27 kJ/mol (30%) off, and orders only 16 of 21 clear pairs rightly, so it doesn't predict selectivities. Its 22 activation energies are 30 kJ/mol (51%) too low on average. No molecule tested an oxidation, fluoride's attack on Si, or any bond of Si or Ge but Si–O, and nothing tested HfO₂, ZrO₂, a low-k film or any III–V compound but AlN. For bonds of Ge, ωB97M-V rightly makes SiGe slower than Si in TMAH, but with a barrier 40 kJ/mol (46%) too high. That of Ge in H₂O₂ is 57 (83%) too high, which wrongly makes it slower than Si there, though it really etches far faster. In our oxidations by peroxides, ωB97M-V is on average 14 kJ/mol (about 12% of the barrier) above CCSD(T) at 100 highest saddles whose O–O is over 1.7 Å, by up to 49, but on average level with it at 292 shorter ones. So a barrier with a long O–O is probably too high, and its choice between two mechanisms with unlike O–O lengths is unreliable. The products' complex is the lowest oxidised form that was found, which may lie further steps beyond the last saddle. In our own tests, three new searches in place of the one, with an earlier and less thorough way of following them up, moved 102 barriers by 4 kJ/mol (6%) on average, 13 of them by over 10, and by at most 26. Converging and vibrating the structures again in a triple-zeta basis on every atom moved 21 smaller cases' barriers by 1.2 kJ/mol (1.4%) on average, and by at most 4. The forces leave out the grid's response. Adding it, on a finer grid, moved 34 structures' free energies by 0.3 kJ/mol on average (0.4% of a typical barrier), and by at most 3.", "separate_reactants": {"about": "The zero of every level is the cluster alone at 1 mol/L, and the etchant together with its waters at 1 mol/L, each in the continuum. The etchant's waters are arranged as in a further search, for forms with fewer hydrogen bonds, whose softer vibrations lower the free energy. ", "cluster": {"centre": "Si2", "centre's_charge": 0.78, "centre's_neighbours": [{"atoms": "Si2–Ge4", "group": "GeH₃, which leaves", "length_ang": 2.397, "bond_order": 0.95, "charge": 0.18}, {"atoms": "Si2–O1", "group": "OH", "length_ang": 1.675, "bond_order": 0.74, "charge": -0.91, "hydrogen_bonds_accepted": 0, "angle_from_the_leaving_atom": 111}, {"atoms": "Si2–Ge3", "group": "GeH₃", "length_ang": 2.397, "bond_order": 0.95, "charge": 0.18, "angle_from_the_leaving_atom": 110}, {"atoms": "Si2–H6", "group": "H", "length_ang": 1.485, "bond_order": 0.93, "charge": -0.14, "angle_from_the_leaving_atom": 110}], "highest_filled_eV": -9.087, "lowest_empty_eV": 0.9}, "etchant_with_its_waters": {"molecules": "HO₂⁻ + 3 H₂O", "highest_filled_eV": -8.871, "imaginary_modes_counted_as_real_per_cm": ["54i"]}}, "mechanism": "oxidation in several steps", "lowest_path_found": [{"point": "the reactants' complex", "molecules": "Ge₂SiH₇O⁻ + H₂O₂ + 3 H₂O", "free_energy_at_25_C_kJ_per_mol": {"ωB97M-V": -0.4, "PBE0-D3(BJ)": -4.7, "r²SCAN-D4": -6.9, "LC-ωPBE-D3(BJ)": 1.6, "ωB97M-V in C-PCM": -8.1}, "energy_without_thermal_terms_by_ωB97M-V_kJ_per_mol": -69.7, "centre": "Si2", "centre's_charge": 0.8, "centre's_neighbours": [{"atoms": "Si2–Ge4", "group": "GeH₃, which leaves", "length_ang": 2.403, "bond_order": 0.93, "charge": 0.15}, {"atoms": "Si2–O1", "group": "O", "length_ang": 1.62, "bond_order": 0.89, "charge": -1.01, "hydrogen_bonds_accepted": 3, "angle_from_the_leaving_atom": 111}, {"atoms": "Si2–Ge3", "group": "GeH₃", "length_ang": 2.403, "bond_order": 0.93, "charge": 0.15, "angle_from_the_leaving_atom": 108}, {"atoms": "Si2–H11", "group": "H", "length_ang": 1.499, "bond_order": 0.88, "charge": -0.18, "angle_from_the_leaving_atom": 106}]}, {"point": "saddle 1", "what": "Between the two ends of its descents, Si2–O5 forms.", "unstable_mode_per_cm": "106i", "that_mode_mostly_changes": ["Si2–O5"], "free_energy_at_25_C_kJ_per_mol": {"ωB97M-V": 32.3, "PBE0-D3(BJ)": 37.6, "r²SCAN-D4": 30.7, "LC-ωPBE-D3(BJ)": 40.4, "ωB97M-V in C-PCM": 27.7}, "energy_without_thermal_terms_by_ωB97M-V_kJ_per_mol": -47.7, "centre": "Si2", "centre's_charge": 0.79, "centre's_neighbours": [{"atoms": "Si2–Ge4", "group": "GeH₃, which leaves", "length_ang": 2.396, "bond_order": 0.93, "charge": 0.17}, {"atoms": "Si2–O1", "group": "OH", "length_ang": 1.684, "bond_order": 0.73, "charge": -0.89, "hydrogen_bonds_accepted": 1, "angle_from_the_leaving_atom": 122}, {"atoms": "Si2–Ge3", "group": "GeH₃", "length_ang": 2.393, "bond_order": 0.94, "charge": 0.18, "angle_from_the_leaving_atom": 113}, {"atoms": "Si2–O5", "group": "O(O)", "length_ang": 2.396, "bond_order": 0.16, "charge": -0.54, "hydrogen_bonds_accepted": 2, "angle_from_the_leaving_atom": 80}, {"atoms": "Si2–H11", "group": "H", "length_ang": 1.509, "bond_order": 0.85, "charge": -0.21, "angle_from_the_leaving_atom": 99}]}, {"point": "intermediate 1", "what": "an adduct", "molecules": "Ge₂SiH₉O₃⁻ + 3 H₂O", "free_energy_at_25_C_kJ_per_mol": {"ωB97M-V": 9.0, "PBE0-D3(BJ)": 12.7, "r²SCAN-D4": 3.2, "LC-ωPBE-D3(BJ)": 26.8, "ωB97M-V in C-PCM": -6.1}, "energy_without_thermal_terms_by_ωB97M-V_kJ_per_mol": -67.2, "centre": "Si2", "centre's_charge": 1.0, "centre's_neighbours": [{"atoms": "Si2–Ge4", "group": "GeH₃, which leaves", "length_ang": 2.553, "bond_order": 0.69, "charge": -0.02}, {"atoms": "Si2–O1", "group": "OH", "length_ang": 1.687, "bond_order": 0.7, "charge": -0.93, "hydrogen_bonds_accepted": 0, "angle_from_the_leaving_atom": 88}, {"atoms": "Si2–Ge3", "group": "GeH₃", "length_ang": 2.424, "bond_order": 0.85, "charge": 0.11, "angle_from_the_leaving_atom": 90}, {"atoms": "Si2–O5", "group": "O(O)", "length_ang": 1.831, "bond_order": 0.47, "charge": -0.55, "hydrogen_bonds_accepted": 1, "angle_from_the_leaving_atom": 175}, {"atoms": "Si2–H11", "group": "H", "length_ang": 1.497, "bond_order": 0.84, "charge": -0.22, "angle_from_the_leaving_atom": 90}]}, {"point": "saddle 2", "what": "Between the two ends of its descents, Ge4–O6 forms, Si2–Ge4 breaks, O5–O6 breaks and H10 moves from O1 to O5.", "unstable_mode_per_cm": "396i", "that_mode_mostly_changes": ["O5–O6", "Ge4–O6"], "free_energy_at_25_C_kJ_per_mol": {"ωB97M-V": 28.9, "PBE0-D3(BJ)": 19.5, "r²SCAN-D4": -7.1, "LC-ωPBE-D3(BJ)": 55.9, "ωB97M-V in C-PCM": 15.5}, "energy_without_thermal_terms_by_ωB97M-V_kJ_per_mol": -45.6, "centre": "Si2", "centre's_charge": 1.02, "centre's_neighbours": [{"atoms": "Si2–Ge4", "group": "GeH₃, which leaves", "length_ang": 2.597, "bond_order": 0.59, "charge": 0.06}, {"atoms": "Si2–O1", "group": "OH", "length_ang": 1.732, "bond_order": 0.59, "charge": -0.91, "hydrogen_bonds_accepted": 1, "angle_from_the_leaving_atom": 164}, {"atoms": "Si2–Ge3", "group": "GeH₃", "length_ang": 2.419, "bond_order": 0.87, "charge": 0.1, "angle_from_the_leaving_atom": 90}, {"atoms": "Si2–O6", "group": "O(O)", "length_ang": 1.727, "bond_order": 0.64, "charge": -0.58, "hydrogen_bonds_accepted": 0, "angle_from_the_leaving_atom": 69}, {"atoms": "Si2–H11", "group": "H", "length_ang": 1.494, "bond_order": 0.84, "charge": -0.22, "angle_from_the_leaving_atom": 92}], "other_changing_bonds": [{"atoms": "Ge4–O6", "length_ang": 2.566, "bond_order": 0.16}, {"atoms": "O5–O6", "length_ang": 1.614, "bond_order": 0.82}], "other_imaginary_modes_counted_as_real_per_cm": ["12i"]}, {"point": "the products' complex", "molecules": "Ge₂SiH₇O₂⁻ + 4 H₂O", "free_energy_at_25_C_kJ_per_mol": {"ωB97M-V": -449.2, "PBE0-D3(BJ)": -430.8, "r²SCAN-D4": -442.1, "LC-ωPBE-D3(BJ)": -440.9, "ωB97M-V in C-PCM": -449.8}, "energy_without_thermal_terms_by_ωB97M-V_kJ_per_mol": -522.8, "centre": "Si2", "centre's_charge": 1.26, "centre's_neighbours": [{"atoms": "Si2–Ge4", "group": "GeH₃(O), which leaves", "length_ang": 3.16, "bond_order": 0, "charge": 0.82}, {"atoms": "Si2–O1", "group": "O", "length_ang": 1.605, "bond_order": 0.91, "charge": -1.03, "hydrogen_bonds_accepted": 3}, {"atoms": "Si2–Ge3", "group": "GeH₃", "length_ang": 2.407, "bond_order": 0.87, "charge": 0.08}, {"atoms": "Si2–O5", "group": "O(Ge)", "length_ang": 1.656, "bond_order": 0.74, "charge": -0.99, "hydrogen_bonds_accepted": 0}, {"atoms": "Si2–H11", "group": "H", "length_ang": 1.494, "bond_order": 0.84, "charge": -0.22}]}], "barrier": {"at_25_C_kJ_per_mol": {"ωB97M-V": 32.7, "PBE0-D3(BJ)": 42.3, "r²SCAN-D4": 37.6, "LC-ωPBE-D3(BJ)": 55.9, "ωB97M-V in C-PCM": 35.8}, "range_over_the_methods_kJ_per_mol": 23.2, "that_range_as_percent_of_ωB97M-V's_barrier": 71, "by_ωB97M-V_it_runs": "from the reactants' complex to saddle 1", "its_parts_by_ωB97M-V_kJ_per_mol": {"energy_in_a_vacuum": 15.9, "the_continuum": 6.1, "zero_point_energy": 2.9, "thermal_enthalpy": -4.0, "minus_T_times_entropy": 11.8}, "the_same_rise_by_the_structures'_B3LYP-D4_kJ_per_mol": 48.2}, "rates": [{"celsius": 25, "barrier_by_ωB97M-V_kJ_per_mol": 32.7, "log10_of_the_rate_per_second_with_1_mol_per_L_of_etchant": {"ωB97M-V": 7.1, "PBE0-D3(BJ)": 5.4, "r²SCAN-D4": 6.2, "LC-ωPBE-D3(BJ)": 3.0, "ωB97M-V in C-PCM": 6.5}, "log10_of_the_dilute_rate_constant_from_the_separate_reactants_by_ωB97M-V_L_per_mol_s": 7.1}, {"celsius": 80, "barrier_by_ωB97M-V_kJ_per_mol": 44.5, "log10_of_the_rate_per_second_with_1_mol_per_L_of_etchant": {"ωB97M-V": 6.3, "PBE0-D3(BJ)": 5.5, "r²SCAN-D4": 6.5, "LC-ωPBE-D3(BJ)": 2.8, "ωB97M-V in C-PCM": 7.0}}], "net_reaction": {"about": "That bond's reaction with the neutral reagent, between separate molecules in the continuum with no explicit water, each at 1 mol/L but for water, which is pure. The path's own products may differ from these, as by taking up water. Against eight measured equilibria, ωB97M-V's net reactions are 28 kJ/mol (109%) too favourable for the four in which HF replaces a borate's OH, and 6 (47%) off on average for the rest.", "smiles": "OO + O[SiH]([GeH3])[GeH3] >> O + O[SiH]([GeH3])[O][GeH3]", "free_energy_at_25_C_kJ_per_mol": {"ωB97M-V": -455.6, "PBE0-D3(BJ)": -433.3, "r²SCAN-D4": -444.5, "LC-ωPBE-D3(BJ)": -449.2, "CCSD(T)": -461.8, "ωB97M-V in C-PCM": -452.2}, "energy_without_thermal_terms_by_ωB97M-V_kJ_per_mol": -470.1}, "other_saddles_or_held_points": {"about": "These are the structures' own B3LYP-D4 energies, with no thermal terms, above the reactants' complex. None is on the paths above.", "list": [{"between": ["an intermediate with the bond broken and a new group on the centre", "an adduct"], "is_a_saddle": true, "energy_kJ_per_mol": 46.1, "changing_bonds_ang": ["Si–Ge 3.07"]}, {"between": ["the products' complex", "an intermediate with the bond broken and a new group on the centre"], "is_a_saddle": true, "energy_kJ_per_mol": 49.6, "changing_bonds_ang": ["Ge–O 2.81", "O–O 1.58", "O–H 1.73"]}, {"between": ["the reactants' complex", "an adduct"], "is_a_saddle": true, "energy_kJ_per_mol": 67.2, "changing_bonds_ang": ["Si–O 2.30", "O–H 1.20", "O–H 1.22"]}]}, "starts_in_the_search": 9235, "series": ["Si(GeH₃)–GeH₃, with H or OH on the centre, in which what changes is the number of OH groups on the centre", "SiH(GeH₃)(OH)–GeH₃ with each etchant"], "structures_ang": {"the separate cluster": ["O -0.888 0.195 2.021", "Si 0.234 -0.151 0.826", "Ge 0.859 1.815 -0.393", "Ge -0.575 -1.838 -0.672", "H -1.759 0.521 1.744", "H 1.406 -0.667 1.578", "H 1.937 1.473 -1.443", "H 1.424 2.909 0.540", "H -0.359 2.405 -1.136", "H -1.830 -1.343 -1.421", "H -0.950 -3.135 0.079", "H 0.502 -2.183 -1.724"], "the reactants' complex": ["O 0.724 0.813 -0.191", "Si 1.350 -0.680 -0.151", "Ge 1.742 -1.448 2.091", "Ge -0.086 -2.266 -1.246", "O -1.872 0.228 1.587", "O -1.037 1.407 1.607", "O -3.204 0.626 -0.725", "O -0.992 1.314 -2.127", "O 2.301 2.933 0.115", "H -0.319 1.180 0.920", "H 2.675 -0.759 -0.848", "H 2.607 -0.453 2.905", "H 0.433 -1.650 2.889", "H 2.488 -2.805 2.110", "H -1.470 -2.364 -0.563", "H -0.351 -1.892 -2.726", "H 0.513 -3.694 -1.249", "H -2.437 0.903 -1.295", "H -2.425 0.368 0.769", "H -3.792 1.396 -0.698", "H -0.826 0.653 -2.818", "H -0.298 1.130 -1.421", "H 2.556 2.933 1.050", "H 1.718 2.126 0.013"], "saddle 1": ["O -0.496 2.121 -0.031", "Si -1.344 0.672 -0.159", "Ge -1.500 -0.260 -2.357", "Ge -1.286 -0.993 1.562", "O 0.910 -0.106 -0.399", "O 1.704 0.919 -1.077", "O 0.727 2.431 2.555", "O 1.499 -2.430 -1.534", "O 2.148 0.098 1.931", "H 0.412 2.032 -0.395", "H -2.720 1.239 0.092", "H -2.796 0.129 -3.114", "H -0.317 0.191 -3.248", "H -1.461 -1.806 -2.319", "H -2.677 -1.678 1.623", "H -1.037 -0.389 2.965", "H -0.247 -2.119 1.363", "H 1.514 0.763 -2.020", "H 1.263 1.613 2.432", "H 0.196 2.462 1.734", "H 0.704 -2.655 -2.041", "H 1.272 -1.551 -1.106", "H 1.863 -0.643 2.486", "H 1.671 -0.039 1.055"], "intermediate 1": ["O -1.070 -1.238 -0.446", "Si -1.439 0.259 0.240", "Ge -0.259 1.121 2.174", "Ge -3.081 -0.947 1.778", "O -0.200 1.195 -0.731", "O -0.429 1.179 -2.182", "O 0.870 -1.197 -2.467", "O 2.459 1.516 -0.456", "O 3.347 -0.841 -1.444", "H -0.372 -1.250 -1.136", "H -2.567 1.037 -0.363", "H -1.279 1.727 3.175", "H 0.400 -0.060 2.937", "H 0.857 2.190 2.010", "H -4.034 -0.018 2.612", "H -2.541 -1.920 2.886", "H -4.116 -1.867 1.033", "H 0.068 0.368 -2.455", "H 0.862 -1.767 -3.249", "H 1.811 -1.154 -2.150", "H 2.617 1.715 0.479", "H 1.472 1.402 -0.522", "H 3.523 -1.461 -0.720", "H 3.101 0.014 -1.002"], "saddle 2": ["O 0.462 1.922 0.464", "Si -0.115 1.188 -0.994", "Ge -2.262 0.524 -0.099", "Ge -0.466 -0.420 -3.003", "O 2.593 0.651 -0.378", "O 1.323 0.282 -1.302", "O -0.195 0.912 2.879", "O 2.590 -1.673 1.078", "O 0.058 -1.690 2.089", "H 1.433 1.779 0.508", "H -0.301 2.389 -1.864", "H -3.385 0.700 -1.155", "H -2.299 -0.983 0.275", "H -2.750 1.278 1.169", "H -0.515 -1.950 -2.697", "H -1.864 -0.141 -3.660", "H 0.517 -0.315 -4.212", "H 2.681 -2.437 0.489", "H -1.124 1.130 3.046", "H 0.008 1.334 2.001", "H 1.661 -1.726 1.424", "H 2.631 -0.190 0.148", "H -0.602 -1.806 1.388", "H -0.079 -0.760 2.406"], "the products' complex": ["O -0.668 0.895 0.118", "Si 0.267 0.782 1.418", "Ge 2.557 1.206 0.810", "Ge 0.347 -2.376 1.441", "O 0.209 -0.705 2.144", "O -1.442 -1.847 -2.425", "O 0.462 0.206 -2.182", "O -1.520 3.244 -0.792", "O -2.721 -0.752 -0.169", "H -0.705 -1.196 -2.435", "H -0.132 1.734 2.498", "H 3.544 1.123 2.004", "H 2.766 2.607 0.181", "H 3.076 0.190 -0.241", "H 0.999 -2.254 0.055", "H 1.222 -3.156 2.434", "H -1.080 -2.940 1.363", "H -1.956 -0.119 -0.014", "H 1.358 -0.086 -1.960", "H 0.061 0.482 -1.303", "H -1.183 2.369 -0.442", "H -0.833 3.542 -1.405", "H -1.974 -1.556 -1.650", "H -2.656 -1.396 0.552"]}, "run_times": ["search by a learned potential (OrbMol-v2) plus a model of solvation (24 atoms): 702 s on 32 vCPUs (AMD EPYC).", "convergence of saddles, with the descents to their ends, by B3LYP-D4 in C-PCM water, in PySCF, 5 runs (24 atoms): 625 to 1,009 s each on 8 vCPUs (AMD EPYC, Intel Xeon).", "relaxation of the lowest candidates by B3LYP-D4 in C-PCM water, in PySCF, 4 runs (24 atoms): 73 to 599 s each on 8 vCPUs (AMD EPYC, Intel Xeon).", "vibrations by B3LYP-D4 in C-PCM water, in PySCF, 6 runs (13 to 24 atoms): 136 to 870 s each on 16 vCPUs (AMD EPYC, Intel Xeon).", "search by a learned potential (OrbMol-v2) plus a model of solvation, 3 runs (12 to 13 atoms): 19 to 329 s each on 16 vCPUs (AMD EPYC).", "relaxation of the lowest candidates by B3LYP-D4 in C-PCM water, in PySCF, 5 runs (3 to 13 atoms): 17 to 210 s each on 4 vCPUs (AMD EPYC).", "vibrations by B3LYP-D4 in C-PCM water, in PySCF, 4 runs (3 to 12 atoms): 7 to 295 s each on 4 vCPUs (AMD EPYC).", "search by a learned potential (OrbMol-v2) plus a model of solvation, 2 runs (3 to 4 atoms): 10 to 60 s each on 4 vCPUs (AMD EPYC).", "def2-TZVPD single points in PySCF, in four functionals in SMD water, and in ωB97M-V also in C-PCM and a vacuum, 10 runs (3 to 24 atoms): 18 to 1,178 s each on 4 vCPUs (AMD EPYC, Intel Xeon)."]}